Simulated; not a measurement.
{"material": "amorphous Sn₅₆Si₃₀Al₁₄ oxide", "nominal_atomic_percent": {"Al": 4.78, "O": 65.87, "Si": 10.24, "Sn": 19.11}, "how_its_cells_were_made": "The learned potential PET-MAD-S 1.6 cooled 6 melts of about 99 atoms (starting temperature 3600 to 4200 K) at 79 to 93 K/ps, with its pressure corrected to DFT's, to 45% of their starting temperature, and then to 300 K in a few ps. VASP, in r²SCAN+rVV10 without spin, then relaxed each glass's atoms and volume at 0 K. Springs kept the hot anions from pairing. So fast a quench leaves more disorder than a real glass has, and the composition may really crystallise or unmix.", "cells": 6, "density": {"method": "The volume that VASP's r²SCAN+rVV10 gave after the learned potential's quench.", "known_error": "It was 4% from the measured density (root mean square) in 45 oxide glasses and dense films.", "g_per_cm3": 4.84}, "thermal_conductivity": {"method": "Calculated by the harmonic theory of Allen and Feldman, in r²SCAN+rVV10 without spin, by our plane-wave PAW DFT code. That relaxed each cell's atoms again at its volume, to 0.003 eV/Å, and found its force constants by perturbation theory, at 500 eV and Γ. They were interpolated to 4×4×4 wavevectors, with the long-ranged forces of the Born charges. A mode's diffusivity sums its couplings to the others by the heat flux, and we gave that sum's delta function a Gaussian's standard deviation of 1.3 to 1.4 meV, which is four spacings of the lower half of the modes. The modes have Bose–Einstein statistics, and the structure is frozen at every temperature. Anharmonicity, the long free paths of sound waves, any electrons' heat and a film's interfaces are left out.", "known_error": "It usually reads low, and it failed its check on films. For about 55 bulk oxide glasses at room temperature, it gave a median 0.8 of the measured value, and 0.65 to 1.1 for eight in ten. About a quarter of those were measured as diffusivities, which we multiplied by our own heat capacities. For 19 oxide and nitride films the median was 0.8 too, but that range was 0.5 to 1.6, and it predicted the changes between one laboratory's films no better than assuming none. In–Zn and In–Ga–Zn oxides read 0.45 to 0.75, and no oxide of Hf or Zr could be checked. Other temperatures are nearly unchecked, and the cold values can be much lower still, as Si₃N₄'s was at 100 K.", "numerical_tests": "In tests on three to fourteen oxide cells each, other k-points, a higher cutoff or HSE06 moved the value at 300 K by under 2%. Twice the atoms moved Al₂O₃'s by 2%, and SiO₂'s by −1 ± 8%. VASP's force constants, with our own sum, agreed within 3% in two cells.", "at_300_k_w_per_m_k": 0.679, "its_standard_error_over_the_cells": 0.03, "by_cell_at_300_k_w_per_m_k": {"1": 0.637, "2": 0.773, "3": 0.671, "4": 0.592, "5": 0.673, "6": 0.729}, "thermal_diffusivity_at_300_k_mm2_per_s": 0.305, "by_temperature_w_per_m_k": {"100 K": 0.362, "150 K": 0.486, "200 K": 0.573, "250 K": 0.635, "300 K": 0.679, "400 K": 0.736, "500 K": 0.769, "600 K": 0.789}}, "minimum_thermal_conductivity": {"method": "Cahill and Pohl's formula, for comparison, with the speeds of sound from Voigt's averages of VASP's r²SCAN+rVV10 elastic constants. For those a learned potential proposed how the ions follow a strain.", "known_error": "For about 75 oxides and nitrides, the value at 300 K was a median 1.0 times the measured one, and 0.7 to 1.6 for eight in ten. Such cells' Young's moduli average about a fifth under the measured ones, so the speeds are probably a tenth low.", "longitudinal_and_transverse_speeds_km_per_s": [5.31, 2.91], "at_300_k_w_per_m_k": 1.0, "at_high_temperature_w_per_m_k": 1.1}, "thermodynamics": {"method": "Our harmonic sums over the same r²SCAN+rVV10 modes of our DFT code, at constant volume.", "known_error": "They weren't checked against measurements. They leave out anharmonicity, expansion, the glass transition and the configurational entropy.", "heat_capacity_j_per_g_k": {"100 K": 0.178, "150 K": 0.273, "200 K": 0.35, "250 K": 0.412, "300 K": 0.459, "400 K": 0.525, "500 K": 0.566, "600 K": 0.592}, "vibrational_entropy_at_300_k_j_per_k_and_mole_of_atoms": 17.2, "zero_point_energy_mev_per_atom": 82.1}, "vibrations": {"method": "Our sums over the same harmonic r²SCAN+rVV10 modes and Allen–Feldman diffusivities of our DFT code, with the cells pooled. A participation ratio is 1 where all atoms share a mode's energy equally.", "known_error": "They weren't checked against measurements. In four cells of various glasses, VASP's wavenumbers agreed within about 5 cm⁻¹ (root mean square). So small a cell describes the lowest band poorly, and overstates a localised mode's participation ratio.", "columns": ["per cent of the modes", "their mean diffusivity in mm²/s", "per cent of the conductivity at 300 K", "their mean participation ratio at Γ", "per cent of the infrared intensity at Γ, by the Born charges of every cell"], "by_wavenumber_per_cm": {"0 to 100": [7.0, 0.636, 21.1, 0.23, 0.9], "100 to 200": [16.4, 0.407, 30.3, 0.34, 4.2], "200 to 300": [14.9, 0.295, 18.7, 0.38, 7.1], "300 to 400": [12.4, 0.225, 10.5, 0.34, 9.5], "400 to 500": [11.6, 0.205, 7.8, 0.31, 12.3], "500 to 600": [11.2, 0.201, 6.2, 0.26, 14.2], "600 to 700": [7.6, 0.163, 2.8, 0.19, 10.2], "700 to 800": [5.8, 0.11, 1.1, 0.11, 8.6], "800 to 900": [4.5, 0.112, 0.7, 0.08, 9.2], "900 to 1000": [3.7, 0.096, 0.4, 0.08, 8.6], "1000 to 1100": [3.3, 0.103, 0.3, 0.06, 10.4], "1100 to 1200": [1.5, 0.089, 0.1, 0.04, 4.6], "1200 to 1300": [0.1, 0.054, 0.0, 0.02, 0.2]}}, "dielectric_response": {"method": "Perturbation theory in r²SCAN+rVV10 by our DFT code, on a shifted 2×2×2 mesh, with the ions' part from the harmonic modes at Γ. One soft mode can dominate that part in a cell, so these are medians over every cell.", "known_error": "These weren't themselves checked against measurements. In 356 oxide cells both constants were a median 2% above those of a method in VASP, whose static constant erred by about 25% against measured oxides. That one was 1.6 to 1.8 times too high for five of nine films with much La or Zr, and only 0.4 to 0.6 of the four highest measured constants, those of Nb₂O₅, SrTa₂O₆, LaLuO₃ and a bismuth borate.", "electronic_dielectric_constant": 3.33, "static_dielectric_constant": 10.8, "mean_born_charges_e": {"Al": 2.91, "O": -1.88, "Si": 3.4, "Sn": 3.94}}, "run_times": ["r²SCAN+rVV10 relaxation, perturbation theory with a field and Allen–Feldman sums in our DFT code, 6 runs (97 to 102 atoms): 443 to 949 s each on 16 vCPUs (AMD EPYC, Intel Xeon)."]}